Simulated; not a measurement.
{"formula": "Li2VBr4", "space_group": "Cmmm", "property": "relaxed structure and formation energy", "method": {"name": "r²SCAN+U (U = 1 eV on V)", "program": "dft", "known_error": "On oxides and halides with a U in our tests, it missed measured formation enthalpies by 0.03 eV per atom and volumes by 1% on average. Its competing phases and elements may have used any of our builds. Put on one zero, their energies agreed within 0.13 meV per atom in nine of ten, but about one magnetic run in fifty ended in another state."}, "notes": ["A learned potential took the relaxation's first steps, and DFT finished it. No distortion of lower symmetry was looked for, except any that an order of spins or orbitals brings, so the crystal may be unstable against one.", "The hull is built from a list of measured and predicted phases of these elements, in the same method. Most of those were relaxed by a learned potential and then loosely by DFT, which in a few left the potential's cell as it was.", "The energies of the metals with a U, and of O₂, F₂ and Cl₂, each have a shift that is fitted to measured formation enthalpies.", "A label such as Br1 counts that element's sites, in the structure's order.", "The formation energy is relative to bcc Li, V's fitted energy and solid Br₂.", "Its gap is called direct or indirect in the zone of the magnetic cell, which is twice as large as the crystal's primitive cell and folds its bands.", "In our tests on five chlorides and bromides, the gap in r²SCAN with a U was up to 1.5 eV too narrow.", "r²SCAN+U can choose the wrong magnetic order, or give one to a crystal that really has none."], "caution": "Some of these results are doubtful; see the notes after them.", "values": {"formation_energy_eV_per_atom": -1.513, "energy_above_hull_meV_per_atom": 3, "band_gap_eV": 3.2, "gap_is_direct": true, "least_direct_gap_eV": 3.2, "density_g_per_cm3": 3.89, "volume_Å3_per_atom": 23.44, "magnetic_order": "antiferromagnetic", "kind_of_order_is_decided_in_this_method": true, "net_moment_μB_per_formula_unit": 0.0, "dimensions_of_bonding": 3, "is_polar": false, "nearest_neighbours_Å": {"V–Br": 2.66, "Li–Br": 2.73}, "neighbours": {"Li": "6 Br (4 at 2.73 and 2 at 2.75 Å) [LiBr₆ octahedron, angles 87 to 93°]", "V": "6 Br at 2.66 Å [VBr₆ octahedron]", "Br1": "2 V at 2.66 Å and 2 Li at 2.75 Å", "Br2": "1 V at 2.66 Å and 4 Li at 2.73 Å"}, "shortest_distances_of_other_pairs_Å": {"Li–Li": 3.83, "V–V": 3.83, "Li–V": 3.88}, "lowest_mixture_of_other_formulas": [{"formula": "LiBr", "space_group": "P6_3mc", "share_of_atoms": 0.571, "formation_energy_eV_per_atom": -1.743, "structure_is_from": "the Materials Project"}, {"formula": "VBr2", "space_group": "P-3m1", "share_of_atoms": 0.429, "formation_energy_eV_per_atom": -1.213, "structure_is_from": "the Materials Project"}], "energy_above_that_mixture_meV_per_atom": 3}, "structure": {"cell": {"a": 7.783, "b": 10.997, "c": 3.834}, "sites": [["Li", "4e", 0.25, 0.25, 0], ["V", "2c", 0.5, 0, 0.5], ["Br", "4g", 0.2622, 0, 0], ["Br", "4j", 0, 0.2584, 0.5]], "relaxed_in": "r²SCAN+U (U = 1 eV on V)", "before_relaxation": {"source": "a calculated one, made by putting other elements into a structure from the Materials Project or the Crystallography Open Database and relaxing it with the learned potential PET-OMat", "space_group": "Cmmm", "cell": {"a": 7.882, "b": 11.034, "c": 3.872}, "sites": [["Li", "4e", 0.25, 0.25, 0], ["V", "2c", 0.5, 0, 0.5], ["Br", "4g", 0.2698, 0, 0], ["Br", "4j", 0, 0.2598, 0.5]]}}, "notes_on_the_results": {"notes": ["Through its 6 Br, Li shares edges with 4 Li and 4 V, and corners with 6 Li (Li–Br–Li 176°). Through its 6 Br, V shares edges with 8 Li and 2 V.", "The LiBr in the mixture lies 7 meV per atom below its usual form, which is in space group Fm-3m (COD 9008664).", "Learned potentials relaxed some other structures of this formula and put them higher, and DFT didn't calculate them, so one may still be lower. The nearest is in space group I4/mmm, and is estimated to lie about 55 meV per atom higher.", "The relaxed crystal is itself among the listed phases, one built by analogy.", "Occupations of the d shells' natural orbitals, out of 1 for each spin, with U = 1 eV on V: V, majority 0.99 × 3, 0.17 × 2 and minority 0.13 × 2, 0.03 × 3."]}, "run_times": {"relaxation_and_ground_state": ["r²SCAN+U single point, 14 runs: from 4 s (7 atoms, 54 k-points, light settings) to 17 s (7 atoms, 256 k-points, spin-polarised) on 4 vCPUs, summing to 2.0 min.", "r²SCAN+U single point, 3 runs (spin-polarised): from 6 s (14 atoms, 128 k-points) to 11 s (28 atoms, 20 k-points, light settings) on 16 vCPUs, summing to 24 s.", "r²SCAN+U relaxation (7 atoms, 54 k-points, spin-polarised, 5 steps): 9 s on 4 vCPUs (AMD EPYC).", "r²SCAN+U relaxation (14 atoms, 36 k-points, spin-polarised, 4 steps): 8 s on 16 vCPUs (Intel Xeon).", "r²SCAN+U single point with band energies, 3 runs (14 atoms, 128 k-points, spin-polarised): from 13 s (bands at 16 k-points) to 15 s (bands at 56 k-points) on 16 vCPUs, summing to 41 s.", "Together these used 28 vCPU-minutes."]}}